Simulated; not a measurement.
{"formula": "TaFeNi14", "space_group": "P4/mmm", "property": "orbital make-up of the electronic states", "method": {"name": "r²SCAN, with Löwdin's projections of the states", "program": "our DFT code", "known_error": "In our tests on 61 crystals, our DFT code and VASP agreed within 0.05 eV on a centre and 1 point on a share nine times in ten, but another choice of orbitals often changes a share by 10 to 60% of itself, and typically moves a centre by 0.1 eV, or by 0.3 for an early metal's d and 0.7 for a metal's p."}, "notes": ["Our DFT code projects the states on free atoms' orbitals, made orthogonal by Löwdin's method, and our own script averages over energy, so counts and shares are approximate.", "A shell's centre is the mean energy of the middle 80% of its filled states, over all its element's atoms, and its marks are the means around their 10% and 90% points. Its count includes its share of the bonds, so a formally empty shell has one too.", "Energies are from the Fermi level, and states are counted down to −12 eV, or −17 for Ta 5d. A shell may have gaps between its marks, so its centre is a mean and needn't be a level. Weight in a distant band can pull a mark far out, and the centre too.", "Densities of states are of both spins, and are converged to about 5%, except beside narrow peaks and in dips. Those at the Fermi level are averaged over about 0.1 eV, so beside a steep edge they take in its tail.", "The rest of the states lies in shells that aren't named, such as most elements' outer s, or in no orbital, as between the atoms. Most metals' empty p shells aren't projected on, so their neighbours' counts and shares take in part of that weight.", "These states are calculated without spin–orbit coupling, which would split Ta 5d.", "The remaining notes are on the crystal's structure and ground state.", "r²SCAN puts the magnetic metals Cr, Fe and Co too low in energy beside many of their compounds, so one that has been made can seem unstable, most of all where that element is among its competing phases.", "r²SCAN can give a metal moments that are too large, or that the real one lacks, and can choose the wrong order."], "structure": {"cell": {"a": 5.008, "c": 7.028}, "sites": [["Ta", "1a", 0, 0, 0], ["Fe", "1c", 0.5, 0.5, 0], ["Ni", "1b", 0, 0, 0.5], ["Ni", "1d", 0.5, 0.5, 0.5], ["Ni", "2e", 0, 0.5, 0.5], ["Ni", "2f", 0, 0.5, 0], ["Ni", "8r", 0.2531, 0.2531, 0.2556]], "relaxed_in": "r²SCAN", "starting_structure": "a calculated one from the Alexandria database"}, "values": {"filled_shells": {"Ta 5d": {"electrons_per_atom": 4.2, "centre_eV": -3.68, "lower_mark_eV": -5.5, "upper_mark_eV": -1.1}, "Fe 3d": {"electrons_per_atom": 6.5, "centre_eV": -3.76, "lower_mark_eV": -5.4, "upper_mark_eV": -1.3}, "Ni 3d": {"electrons_per_atom": 8.8, "centre_eV": -2.28, "lower_mark_eV": -4.2, "upper_mark_eV": -0.8}}, "states_at_the_fermi_level_per_eV_per_atom": 1.14, "mean_states_per_eV_per_atom_in_ranges_from_the_fermi_level": {"−1.5 to 0 eV": 1.67, "−0.3 to 0 eV": 1.03, "0 to 0.3 eV": 0.93, "0 to 1.5 eV": 0.74}, "shares_at_the_fermi_level_percent": {"Ni 3d": 88, "Ta 5d": 2, "Fe 3d": 2, "the rest": 7}, "states_at_the_fermi_level_per_eV_per_atom_of_its_element": {"Ta 5d": 0.44, "Fe 3d": 0.42, "Ni 3d": 1.15}}, "ground_state": {"method": "r²SCAN", "program": "our DFT code", "energy_above_hull_meV_per_atom": 48, "magnetic_order": "ferromagnetic"}, "notes_on_the_results": {"notes": ["Within 1.5 eV of the Fermi level the density of states, per eV and atom and averaged over about 0.1 eV, is highest (3.01) at −1.05 eV. Within 1.5 eV of the Fermi level it is lowest (0.50) at +0.55 eV."]}, "run_times": {"this_property": ["Our DFT code, r²SCAN single point with density of states (16 atoms, 245 k-points, 1,690-point k-mesh for the density of states, spin-polarised): 2.7 min on 16 vCPUs (Intel Xeon)."]}}